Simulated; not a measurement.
{"formula": "VN", "space_group": "P-6m2", "property": "band gap", "method": {"name": "HSE06, without phonons or spin–orbit coupling", "program": "dft", "known_error": "In our tests HSE06 closed several narrow gaps, of up to 0.3 eV, and an optical one of 0.75 eV. A zero can also be false where the real crystal has a lower symmetry."}, "notes": ["The calculation keeps the crystal's symmetry, so it could miss a gap that needs orbitals or charges to order, or atoms to pair."], "values": {"band_gap_eV": 0.0}, "measured": ["Measured on VN (NaCl type, Fm-3m): band gap 0 eV (a metal, no gap)."], "structure": {"cell": {"a": 2.727, "c": 2.634}, "sites": [["V", "1a", 0, 0, 0], ["N", "1d", "1/3", "2/3", 0.5]], "relaxed_in": "r²SCAN", "starting_structure": "a calculated one from the Materials Project"}, "ground_state": {"method": "r²SCAN", "program": "dft", "energy_above_hull_meV_per_atom": 0, "band_gap_eV": 0.0, "magnetic_order": "none"}, "notes_on_the_results": {"notes": ["The valence and conduction bands overlap, by at least 0.56 eV."]}, "run_times": {"this_property": ["HSE06 single point with band energies (2 atoms, 10×10×10 k-mesh, bands at 5 k-points): 24 s on 16 vCPUs (AMD EPYC).", "HSE06 single point (2 atoms, 10×10×10 k-mesh): 8 s on 16 vCPUs (AMD EPYC).", "Together these used 8.5 vCPU-minutes."]}}